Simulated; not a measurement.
{"formula": "Mn3VI8", "space_group": "R-3m", "property": "magnetic ground state among collinear orders", "method": {"name": "r²SCAN+U+rVV10 (U = 1.7 eV on Mn and 1 eV on V)", "program": "dft", "known_error": "On oxides and halides with a U in our tests, it told rightly whether a magnet has a net moment or is an antiferromagnet in 158 of 184, missed measured ordered moments by 0.3 μB on average, and gave an order to 10 of 11 that really have none. Its competing phases and elements may have used any of our builds. Put on one zero, their energies agreed within 0.13 meV per atom in nine of ten, but about one magnetic run in fifty ended in another state."}, "notes": ["The moments are spins alone, and a site's is that within a sphere whose radius is about 0.4 of its atom's shortest bond.", "A label such as I1 counts that element's sites, in the structure's order.", "The values with spin–orbit coupling rest on a further run, with no atom moved and the spins started along c. All the others leave it out.", "In our tests on five chlorides and bromides, the gap in r²SCAN with a U was up to 1.5 eV too narrow.", "With spin–orbit coupling a gap in r²SCAN+U+rVV10 is usually too narrow, so it needn't be nearer the real one than the gap without."], "caution": "Some of these results are doubtful; see the notes after them.", "values": {"magnetic_order": "antiferromagnetic", "kind_of_order_is_decided_in_this_method": true, "net_moment_μB_per_formula_unit": 0.0, "site_moments_μB": {"Mn": [4.63, -4.63], "V": [2.7, -2.7], "I1": [0.06, -0.06]}, "with_spin_orbit": {"sizes_of_spin_moments_μB": {"Mn": 4.63, "V": 2.7}}, "without_it_on_the_same_k_points": {"sizes_of_spin_moments_μB": {"Mn": 4.63, "V": 2.7}}, "list_of_orders": [{"order": "the ground state's order (spins opposed in none of the Mn–Mn pairs at 4.13 Å, none of the Mn–V pairs at 4.13 Å and all of the Mn–Mn pairs at 7.25 Å)", "energy_meV_per_magnetic_atom": -1.3}, {"order": "spins opposed in 2/3 of the Mn–Mn pairs at 4.13 Å, 1/3 of the Mn–V pairs at 4.13 Å and 1/3 of the Mn–Mn pairs at 7.25 Å", "energy_meV_per_magnetic_atom": -0.4}, {"order": "parallel spins", "energy_meV_per_magnetic_atom": 0}, {"order": "Mn opposed to V (spins opposed in none of the Mn–Mn pairs at 4.13 Å, all of the Mn–V pairs at 4.13 Å and none of the Mn–Mn pairs at 7.25 Å)", "energy_meV_per_magnetic_atom": 1.1}]}, "structure": {"cell": {"a": 8.266, "c": 20.533}, "sites": [["Mn", "9d", 0.5, 0, 0.5], ["V", "3b", 0, 0, 0.5], ["I", "6c", 0, 0, 0.2482], ["I", "18h", 0.1645, 0.8355, 0.5802]], "relaxed_in": "r²SCAN+U+rVV10 (U = 1.7 eV on Mn and 1 eV on V)", "starting_structure": "a guess, made by putting other elements into another crystal's structure, and relaxing or resizing it with learned potentials"}, "ground_state": {"method": "r²SCAN+U+rVV10", "program": "dft", "energy_above_hull_meV_per_atom": 0}, "notes_on_the_results": {"notes": ["By their coarse meshes of k-points, the list's energies can be several meV off.", "Spins are parallel out to 7.16 Å, and opposed in all of the Mn–Mn pairs at 7.25 Å and in all of the Mn–V pairs at 7.25 Å. The spins form alternating (001) layers, 6.8 Å apart.", "This is the lowest state found from 13 collinear starts. The list's distances and energies, per Mn or V atom, are from rougher runs with fewer k-points, on the structure relaxed from parallel spins. With the full k-points, and relaxed only where that promised a gain, this state lies 1.2 meV per Mn or V atom below parallel spins. Relaxing this order promised next to no gain, so its structure is the one to which the parallel start relaxed. The list leaves out further states, from +0.1 up.", "The ground state's band edges weren't searched for again with spin–orbit coupling, so its gap with that may be too wide."]}}